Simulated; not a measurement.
{"formula": "SrAlVO5", "space_group": "C2/c", "property": "refractive index and optical absorption", "method": {"name": "r²SCAN by independent particles, moved to HSE06's gap, without excitons, local fields, phonons or spin–orbit coupling", "program": "dft", "known_error": "In our tests on 54 crystals with direct gaps over 1.2 eV, it missed the refractive index measured below the gap by 3% on average, while Abbe numbers were about a quarter too high, and absorption near the edge was often only half the measured."}, "notes": ["The onsets share the error of HSE06's gap. In our tests on 25 oxides of early transition metals to which it gave 2 to 4 eV, HSE06 missed the measured gap, mostly an edge of absorption, by 0.4 eV on average, and was usually too wide.", "Coordinates of k are in the reciprocal axes of the conventional cell.", "The remaining notes are on the crystal's structure and ground state.", "In our tests on thirteen oxides of pentavalent V, the gap in r²SCAN was from 13% narrower than the measured one to 30% wider, and more often wider."], "values": {"refractive_index_at_long_wavelengths": 1.98, "electronic_permittivity": 3.9, "refractive_index_at_589_nm": 2.03, "refractive_index_at_589_nm_by_polarisation": {"at 34° from c": 1.96, "at 55° from a": 2.04, "along b": 2.09}, "birefringence_at_long_wavelengths": 0.112, "birefringence_at_589_nm": 0.128, "abbe_number": 25, "onset_of_direct_absorption_at_1_per_μm_eV": 4.06, "onset_above_band_gap_eV": 0.19, "onset_of_direct_absorption_at_10_per_μm_eV": 4.16, "direct_absorption_at_589_nm_per_μm": 0, "efficiency_of_an_ideal_solar_cell_0.5_μm_thick_by_direct_absorption_percent": 0.0}, "structure": {"cell": {"a": 6.778, "b": 9.062, "c": 6.844, "beta": 111.2}, "sites": [["Sr", "4e", 0, 0.325, 0.25], ["Al", "4a", 0, 0, 0], ["V", "4e", 0, 0.6863, 0.25], ["O", "4e", 0, 0.0568, 0.25], ["O", "8f", 0.1007, 0.2011, 0.6068], ["O", "8f", 0.1877, 0.4262, 0.9165]], "relaxed_in": "r²SCAN", "starting_structure": "a calculated one from the Alexandria database"}, "ground_state": {"method": "r²SCAN", "program": "dft", "energy_above_hull_meV_per_atom": 72, "magnetic_order": "none"}, "notes_on_the_results": {"notes": ["Every transition is moved up by 1.23 eV, which makes the least direct gap 3.90 eV, as in HSE06. The band gap in HSE06 is 3.87 eV, and without phonons nothing is absorbed between the two.", "The transition across r²SCAN's least direct gap, at the zone-boundary point k = (0, 1, 0), is forbidden or nearly so: its Kane energy 2|p|²/m is under 0.01 eV. No transition at that point up to 3.0 eV higher has a mean Kane energy of 1 eV.", "Some polarisation reaches 1 per μm at 4.05 eV, and at 4.17 eV all of them do, a spread of 0.12 eV. The first polarisation lies nearly perpendicular to the bc plane and the last at 8° from c, 90° apart.", "Up to 11 eV, the mean ε₂, smoothed by 0.1 eV, has peaks of 1.6 at 4.5 eV, 6.1 at 5.9 eV, 4.8 at 7.4 eV and 4.1 at 9.0 eV."]}, "run_times": {"this_property": ["HSE06 single point with band energies (16 atoms, 48 k-points, bands at 6 k-points): 17 s on 16 vCPUs (AMD EPYC).", "r²SCAN single point with independent-particle optics (16 atoms, 84 k-points, 121 bands, k·p interpolation between the k-points): 69 s on 4 vCPUs (AMD EPYC).", "r²SCAN single point with independent-particle optics (16 atoms, 84 k-points, 1 k-point for the optics, 45 empty bands): 21 s on 4 vCPUs (AMD EPYC).", "Together these used 11 vCPU-minutes."]}}